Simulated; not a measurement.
{"kind": "a ferroelectric domain wall's energy and its barrier to moving", "material": "ZnS", "phase": "wurtzite (P6₃mc), whose non-polar parent has flat hexagonal layers. That phase is assumed, and needn't be the stable one, nor switch in practice", "condition": "a bulk crystal strained across its polar axis, by −4% in both directions, with c relaxed, as in a film", "wall": "180° wall on (11-20), the armchair inversion boundary", "method": "Plane-wave PAW DFT at 0 K, with no applied field and no zero-point energy, in our DFT code, whose builds are named with the runs below. The main method is r²SCAN+rVV10, on whose forces the structures were relaxed. The periodic cell has 60 sites and two walls, and is 27 Å long. Its first two vectors are the single domain's, and its third was free, under that domain's own stress, so that the energies are enthalpies. The two domains were joined at a plane and relaxed, from 3 starts. The learned potential PET-MAD then relaxed 15 shaken or shifted copies of one wall, and found no other low form that passed our tests. The step is a climbing elastic band of 7 images, on which one wall moves by 1.82 Å to its next like place, everywhere at once. PET-MAD relaxed 4 starting paths, and DFT 1 of them, with steps that the potential proposed. All that was done again in r²SCAN and PBEsol, each from its own relaxed crystal. The values in LDA and HSE06 are single points on the main method's structures, stretched to each one's own lattice, which tend to agree better than separate relaxations would. Our DFT code's energies are on a 3×3×1 k-mesh through Γ, where the relaxations had it shifted, at a cutoff of 360 eV (300 in HSE06). Its search for lower electronic states was on for each of those points, which were closed shells, without spin. A real wall moves far more easily, by small nuclei and with the help of heat.", "numerical_checks": "In a few early wurtzites and PbTiO₃, VASP's wall energies and barriers on the same structures lay within 3% of these. In 19 walls a search three times as wide changed no energy by over 0.1%, and lowered no barrier by over 3.4 mJ/m² (7%). In short cells of 17 wurtzites and PbTiO₃ the RPA's wall energies lay 3 to 14% over r²SCAN's, and its barriers within 9%. In AgI, CuI and CuBr its energies were 25 to 290% higher, and its barriers up to 41%. In nine fluorites its energies lay within 3%, but for the Pbca wall's, which were about 10 mJ/m² (35 to 71%) lower, and its barriers were up to 54% higher. In longer cells GaN's values moved by under 1%, and the energy and barrier of PbTiO₃'s 90° wall by 1.5 and 11%.", "series": ["The 180° wall on (11-20), the armchair inversion boundary, in bulk ZnS that is strained across its polar axis, changing the biaxial strain"], "lab_check": "No measured barrier or binding energy was found, nor any directly measured wall energy, so those are unchecked. The main method met five of six marks on walls' structure and gap, which were set beforehand. At GaN's (10-10) wall one domain's Ga layers lie 7.5 pm along c from the other's N layers, against a measured 8 ± 1 (7% less), and the wall expands by 4.7 pm, against 0 ± 4, which is the miss (1.7% of the planes' spacing; Labat et al., doi:10.1021/acsnano.5b03857). That plane is lower than (11-20), as is seen. The gap there is unchanged within 0.4%, where luminescence suggests a fall of 0.55% (arXiv:1607.04036). That met its mark only barely, so small changes of a gap shouldn't be trusted. In GaN with 31% Sc, the steps between facing columns are 2% larger for the metals, and 15% smaller for N, than those imaged in a film that its authors modelled at that share (arXiv:2312.08645).", "wall_energy_mJ_per_m2": {"r²SCAN+rVV10": 272.3, "r²SCAN": 246.9, "PBEsol": 246.2, "LDA": 280.2, "HSE06": 219.7}, "barrier_to_one_step_mJ_per_m2": {"r²SCAN+rVV10": 182.3, "r²SCAN": 177.5, "PBEsol": 188.7, "LDA": 205.0, "HSE06": 172.6}, "agreement": "The methods agree on the sign of the wall's energy, and span 22% of the largest value. The methods agree on the sign of the barrier, and span 16% of the largest value.", "frame": "The wall lies in the xy plane, with the domain A above it and B below, and a step moves it upwards, so that B grows. From the non-polar parent, A's cations are shifted against its anions towards +x, and B's towards −x, and at a 90° wall both towards +z as well. A row is a line of atoms along x.", "in_r²SCAN+rVV10": {"single_domain": {"lattice_Å": {"a": 3.64, "c": 6.385}, "tensile_stress_GPa": {"a": -7.2, "c": 0.0}, "change_of_polarisation_as_the_wall_passes_by_Berry_phases_µC_per_cm2": 144.7}, "expansion_across_the_wall_pm": 10, "offset_of_A's_cation_lattice_from_B's_along_x_and_y_pm": [118, 0], "rows_across_the_wall": {"columns": "element, height above the wall (Å), shift along x (Å) from the middle of its three anions in the basal plane and the two along c", "rows": ["Zn -6.4 -0.889", "Zn -6.4 -0.889", "Zn -4.5 -0.894", "Zn -4.5 -0.894", "Zn -2.7 -0.896", "Zn -2.7 -0.896", "Zn -0.9 -0.754", "Zn -0.9 -0.754", "Zn 0.9 0.754", "Zn 0.9 0.754", "Zn 2.7 0.896", "Zn 2.7 0.896", "Zn 4.6 0.894", "Zn 4.6 0.894", "Zn 6.4 0.889", "Zn 6.4 0.889"]}, "bonds_and_charges": {"about": "An ion's neighbours are the counter-ions within 1.27 times the mean of its three shortest bonds.", "in_a_domain": {"Zn": {"ions_by_number_of_neighbours": {"4": 2}, "shortest_mean_longest_bond_Å": [2.282, 2.287, 2.303], "least_and_most_Bader_charge": [0.96, 0.96]}, "S": {"least_and_most_Bader_charge": [-0.96, -0.96]}}, "within_2.9_Å_of_the_wall": {"Zn": {"ions_by_number_of_neighbours": {"4": 8}, "shortest_mean_longest_bond_Å": [2.243, 2.279, 2.327], "least_and_most_Bader_charge": [0.97, 0.97]}, "S": {"least_and_most_Bader_charge": [-0.98, -0.96]}}, "the_same_at_the_top_of_the_step": {"Zn": {"ions_by_number_of_neighbours": {"3": 1, "4": 5}, "shortest_mean_longest_bond_Å": [2.218, 2.27, 2.381], "least_and_most_Bader_charge": [0.96, 0.98]}, "S": {"least_and_most_Bader_charge": [-1.02, -0.95]}}}, "step": {"wall's_area_in_the_cell_Å2": 40.3, "images'_energies_meV": [0, 110, 357, 458, 340, 458, 355, 108, 0], "share_of_the_step's_dipole_by_formal_charges": [0.0, 0.07, 0.19, 0.32, 0.5, 0.68, 0.81, 0.94, 1.0], "furthest_move": "Zn, by 1.15 Å", "order": "The cell's 2 moving rows go one after another.", "field_that_would_tilt_every_image_below_the_start_to_first_order_MV_per_cm": 28.0}}, "in_r²SCAN": {"lattice_Å": {"a": 3.655, "c": 6.401}, "tensile_stress_GPa": {"a": -7.1, "c": 0.0}, "change_of_polarisation_as_the_wall_passes_by_Berry_phases_µC_per_cm2": 142.8}, "in_PBEsol": {"lattice_Å": {"a": 3.631, "c": 6.369}, "tensile_stress_GPa": {"a": -7.0, "c": 0.0}, "change_of_polarisation_as_the_wall_passes_by_Berry_phases_µC_per_cm2": 144.9}, "band_edges": {"about": "On the k-mesh, with the potentials lined up in the middles of the domains.", "r²SCAN+rVV10": {"gap_of_a_single_domain_eV": 2.672, "gap_of_the_cell_with_walls_eV": 2.756, "shifts_of_its_valence_and_conduction_edges_eV": [0.01, 0.09]}, "HSE06": {"gap_of_a_single_domain_eV": 3.282, "gap_of_the_cell_with_walls_eV": 3.371, "shifts_of_its_valence_and_conduction_edges_eV": [0.0, 0.09]}}, "structure_in_r²SCAN+rVV10": {"about": "The atoms within 5.5 Å of the plane where the domains were joined, in Å.", "cell": [[6.385, 0.0, 0.0], [0.0, 6.304, 0.0], [0.0, 3.151, 27.488]], "atoms": ["Zn -0.605 2.005 -4.596", "Zn 2.587 4.091 -4.596", "S 0.286 4.105 -4.589", "S 3.479 1.991 -4.589", "Zn -0.603 5.169 -2.771", "Zn 2.589 0.927 -2.771", "S 0.299 0.950 -2.783", "S 3.491 5.146 -2.783", "Zn -0.586 2.041 -1.013", "Zn 2.606 4.054 -1.013", "S 0.281 4.110 -0.972", "S 3.473 1.986 -0.972", "Zn 0.563 5.193 1.024", "Zn 3.756 0.902 1.024", "S -0.304 0.957 0.982", "S 2.889 5.138 0.982", "Zn 0.580 2.016 2.780", "Zn 3.773 4.079 2.780", "S -0.321 4.101 2.793", "S 2.871 1.994 2.793", "Zn 0.582 5.156 4.607", "Zn 3.775 0.939 4.607", "S -0.309 0.952 4.598", "S 2.884 5.143 4.598"]}, "run_times": ["r²SCAN+rVV10 relaxation of the unit cell in our DFT code, with starts or steps proposed by the learned potential PET-MAD, and its Berry phases, 2 runs (4 atoms): 22 to 26 s each on 8 vCPUs (AMD EPYC).", "r²SCAN+rVV10 relaxations and elastic bands of a clean wall in our DFT code, with starts or steps proposed by the learned potential PET-MAD (60 atoms): 229 s on 16 vCPUs (AMD EPYC).", "r²SCAN+rVV10 single points in our DFT code, with a search for lower electronic states (60 atoms): 110 s on 16 vCPUs (Intel Xeon).", "LDA relaxation of the unit cell in our DFT code, with starts or steps proposed by the learned potential PET-MAD, and its Berry phases, 2 runs (4 atoms): 22 to 36 s each on 8 vCPUs (AMD EPYC).", "LDA single points in our DFT code, with a search for lower electronic states (60 atoms): 15 s on 16 vCPUs (AMD EPYC).", "HSE06 relaxation of the unit cell in our DFT code, with starts or steps proposed by the learned potential PET-MAD, 2 runs (4 atoms): 25 to 38 s each on 8 vCPUs (AMD EPYC).", "HSE06 single points in our DFT code, with a search for lower electronic states (60 atoms): 17 s on one H200.", "r²SCAN relaxation of the unit cell in our DFT code, with starts or steps proposed by the learned potential PET-MAD, and its Berry phases, 2 runs (4 atoms): 24 to 26 s each on 8 vCPUs (AMD EPYC).", "r²SCAN relaxations and elastic bands of a clean wall in our DFT code, with starts or steps proposed by the learned potential PET-MAD (60 atoms): 269 s on 16 vCPUs (AMD EPYC).", "r²SCAN single points in our DFT code, with a search for lower electronic states (60 atoms): 38 s on 16 vCPUs (AMD EPYC).", "PBEsol relaxation of the unit cell in our DFT code, with starts or steps proposed by the learned potential PET-MAD, and its Berry phases, 2 runs (4 atoms): 18 to 19 s each on 8 vCPUs (AMD EPYC).", "PBEsol relaxations and elastic bands of a clean wall in our DFT code, with starts or steps proposed by the learned potential PET-MAD (60 atoms): 259 s on 16 vCPUs (AMD EPYC).", "PBEsol single points in our DFT code, with a search for lower electronic states (60 atoms): 16 s on 16 vCPUs (AMD EPYC)."]}